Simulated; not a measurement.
{"formula": "K2PbHgBr6", "space_group": "R3", "property": "Bader charges", "method": {"name": "r²SCAN+rVV10, with Bader's analysis of the density", "program": "our DFT code", "known_error": "In our tests on over 100 crystals, our DFT code's and VASP's mean charges of an element differed by 0.01 e in the median, and by about 0.3 e at most, in perchlorates, where our DFT code's match a calculation with all the electrons."}, "notes": ["A Bader charge is not an oxidation state: in a salt it's usually smaller, and in an alloy it also counts how the atoms share the space.", "Our own script averages the atoms' charges, and gives any maximum of the density on a bond between two like atoms of a non-metal or metalloid to those atoms.", "The values leave out spin–orbit coupling.", "The remaining notes are on the crystal's structure and ground state.", "With spin–orbit coupling a gap in r²SCAN+rVV10 is usually too narrow, so it needn't be nearer the real one than the gap without."], "caution": "The crystal's structure or ground state is in some doubt; see the notes after the results.", "structure": {"cell": {"a": 7.876, "c": 19.375}, "sites": [["K", "3a", 0, 0, 0], ["K", "3a", 0, 0, 0.4998], ["Pb", "3a", 0, 0, 0.2201], ["Hg", "3a", 0, 0, 0.7198], ["Br", "9b", 0.0023, 0.4017, 0.459], ["Br", "9b", 0.0779, 0.7219, 0.2965]], "relaxed_in": "r²SCAN+rVV10", "starting_structure": "a calculated one from the Alexandria database"}, "values": {"mean_charges_e": {"K": 0.86, "Pb": 1.19, "Hg": 0.79, "Br": -0.62}, "mean_basin_volumes_Å3": {"K": 22.8, "Pb": 24.9, "Hg": 21.2, "Br": 41.3}}, "ground_state": {"method": "r²SCAN+rVV10", "program": "our DFT code", "energy_above_hull_meV_per_atom": 51, "magnetic_order": "none"}, "notes_on_the_results": {"notes": ["The basins leave out 2% of the cell, where the density is under 0.001 electrons per bohr³.", "The remaining notes are on the crystal's structure and ground state.", "Spin–orbit coupling narrows the gap in r²SCAN+rVV10 little, if at all. In our tests on such compounds of Pb, Bi or Po, that gap was typically 20 to 30% narrower than HSE06's, which may itself be too wide."]}, "run_times": {"this_property": ["Our DFT code, r²SCAN+rVV10 single point with Bader charges (10 atoms, 5×5×5 k-mesh): 51 s on 4 vCPUs (Intel Xeon)."]}}